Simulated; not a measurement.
{"subject": "A step of wet etching: the In–P bond of In(OH)₂(H₂O)–PH₂, attacked in water by H₂O₂, as an oxidant, with no further water molecules", "context": "The cluster is a free molecule that stands for one site of InP, with no lattice to hold it. A metal starts with at most four neighbours here, fewer than it has in many solids, and so may react far more easily than its film. Its levels include its uptake of water, which is taken to be fast, so they aren't like for like with a nonmetal's. It can take up only the case's own few waters, which it shares with any second metal, so it may still have too few. The etchant is met in peroxide baths. Clusters and etchants are crossed systematically, so this needn't be a workable etch, and one step's rate isn't a film's etch rate.", "cluster_smiles": "[OH][In:1]([OH])(<-[OH2])[PH2:2]", "etchant_smiles": "[OH:3][OH:4]", "numbered_atoms": "1 is the centre, 2 leaves it, and 3 or an atom like it attacks, and parts from 4. Protons on N, O, S and halogens are free to move, so the names are of the starting forms.", "total_charge": 0, "method": {"search": "A learned potential (OrbMol-v2), with a correction for the solvent that we fitted to DFT, searched at random for the complexes, intermediates and saddles, with protons passing directly or by way of the other molecules. It kept only paths on which the named etchant breaks the named bond, though a water may bind the centre too, and which leave the cluster's other bonds whole. So an attack by another of the molecules, on another bond or on a capping group may be faster. Most of that search ran on a quicker network that we taught to copy the potential, which then refined the lowest. A second search tried more of the waters on each metal, and other ways of sharing them and their protons, at the minima and saddles of the likelier paths, and a third did so again at those that then seemed to decide the barrier. DFT converged those that seemed clearly lower, and ωB97M-V chose among them. B3LYP-D4 binds each of a metal's ligands about 10 kJ/mol more weakly than ωB97M-V. That, and its liking for H₃O⁺, were then allowed for in choosing those forms, the paths and the side wells. A further search sought only a 1,2-shift, in which the oxidant's O binds one end of the bond, and the other end moves on to it as the oxidant splits. All structures are closed shells, so no path by way of radicals, or of the solid's own electrons and holes, was searched.", "structures_and_vibrations": "B3LYP-D4 in PySCF, in a C-PCM continuum of water with SMD's radii (but at least 2 Å for metals), then converged the lowest candidates, followed each saddle downhill to both its ends by relaxations in short steps, and gave the vibrations, by differences of its forces. Its basis is def2-SVP on H to F, and def2-TZVP on heavier atoms without the main groups' f functions, with diffuse functions on N, chalcogens and halogens. Every structure, vibration and energy here is from DFT or beyond. ", "energies": "Final energies are single points by PySCF, in the def2-TZVPD basis with density fitting, in SMD's continuum of water at 25 °C, with SMD18's radii for Br and I and at least 2 Å for each metal. Elements past Kr have def2's scalar-relativistic core potentials, and there is no other relativity, no spin–orbit coupling and no counterpoise correction. The second continuum is C-PCM, with 1.2 times the van der Waals radii (1.32 Å for H, and at least 2.4 Å for metals) and no surface tensions. The values in a vacuum are on the same structures. There most ions with two or more negative charges don't bind their last electrons, which only the basis holds in. CCSD(T) is a composite estimate of its basis limit in a vacuum, with ωB97M-V's solvation energy added: Hartree–Fock in quadruple zeta, MP2's correlation extrapolated from triple and quadruple zeta (both by PySCF), and Psi4's DLPNO-CCSD(T) less its local MP2 in triple zeta, with its normal cut-offs, but for a tight one on pairs and looser ones on triples. The bases are jun-cc-pV(n+d)Z for H, B to F and Al to Cl, cc-pwCVnZ for the d block, and aug-cc-pwCVnZ less its highest diffuse shell for the heavier p block, with core potentials from Cu on. The d block's outer cores and the heavier p block's d shells are correlated, and other cores are frozen. On 14 small reactions of ours, the local approximation was 0.014 eV (0.6% of their mean size) from canonical CCSD(T) on average, and at most 0.04 eV (3%), and bound every complex a little too weakly.", "charges_and_bond_orders": "Charges, Wiberg's bond orders (both in intrinsic atomic orbitals) and frontier levels are ωB97M-V's in SMD. Atoms are numbered by their lines in that point's own structure, and angles are in degrees.", "free_energies": "A free energy adds to each method's energy the zero-point and thermal terms of a rigid rotor and harmonic oscillator, with Grimme's free-rotor entropy for soft modes, at 1 mol/L. Each state is the lowest arrangement that was found for it, with no symmetry number or entropy of conformers, so values are for one bond. Changes of conformer and of hydrogen bonds, the moves of protons away from an intermediate's centre or within the reactants' and products' complexes, and a metal's uptake of water are all taken to be fast.", "barriers_and_rates": "The barrier is the largest rise in free energy along the path, from the separate reactants, their complex, or any intermediate that is reached before that rise's top. B3LYP-D4, with estimated thermal terms, judges which minima off the path are so reached. But where such a minimum seemed deep enough to raise the barrier, and its way in lay within about 30 kJ/mol of that top, ωB97M-V at 25 °C settles it for all methods. Every method's barrier is along the path that is lowest by ωB97M-V, which needn't be its own lowest. Rates are Eyring's, with no tunnelling or recrossing. The continuum is that of pure water at 25 °C at every temperature, which is a rough stand-in for a hot or concentrated bath, and its own entropy is counted in the energy. Bringing molecules together costs a gas's entropy here, so a barrier from the separate reactants probably grows too fast with temperature, by roughly 15 kJ/mol in 100 K, and these rates give no reliable activation energy."}, "known_errors": "These calculations missed their check against measurements, in every method. On 31 measured rates of molecules in water, ωB97M-V's barriers are 13 kJ/mol (17%) off on average, which is over a hundredfold in rate. It orders 49 of 53 clearly different pairs of molecules' rates rightly, but its differences are about as far off as the measured ones are large. Against 19 etch rates of Si, Ge and their compounds, each taken as one site's barrier, it's 27 kJ/mol (30%) off, and orders only 16 of 21 clear pairs rightly, so it doesn't predict selectivities. Its 22 activation energies are 30 kJ/mol (51%) too low on average. No molecule tested an oxidation, fluoride's attack on Si, or any bond of Si or Ge but Si–O, and nothing tested HfO₂, ZrO₂, a low-k film or any III–V compound but AlN. For metals, ωB97M-V's barriers are 15 kJ/mol (29%) too low on average for eight exchanges on dissolved Al and Ga. Against nine etch rates of metals' oxides they are 44 (54%) too low, and order only 8 of 14 clear pairs rightly. In our oxidations by peroxides, ωB97M-V is on average 14 kJ/mol (about 12% of the barrier) above CCSD(T) at 100 highest saddles whose O–O is over 1.7 Å, by up to 49, but on average level with it at 292 shorter ones. So a barrier with a long O–O is probably too high, and its choice between two mechanisms with unlike O–O lengths is unreliable. The products' complex is the lowest oxidised form that was found, which may lie further steps beyond the last saddle. In our own tests, three new searches in place of the one, with an earlier and less thorough way of following them up, moved 102 barriers by 4 kJ/mol (6%) on average, 13 of them by over 10, and by at most 26. Converging and vibrating the structures again in a triple-zeta basis on every atom moved 21 smaller cases' barriers by 1.2 kJ/mol (1.4%) on average, and by at most 4. The forces leave out the grid's response. Adding it, on a finer grid, moved 34 structures' free energies by 0.3 kJ/mol on average (0.4% of a typical barrier), and by at most 3.", "separate_reactants": {"about": "The zero of every level is the cluster alone at 1 mol/L, and the etchant together with its waters at 1 mol/L, each in the continuum. Its metal has taken up no more water there, so the other levels include any that it then binds.", "cluster": {"centre": "In2", "centre's_charge": 1.38, "centre's_neighbours": [{"atoms": "In2–P5", "group": "PH₂, which leaves", "length_ang": 2.504, "bond_order": 0.9, "charge": -0.27}, {"atoms": "In2–O1", "group": "OH", "length_ang": 2.073, "bond_order": 0.56, "charge": -1.01, "hydrogen_bonds_accepted": 0, "angle_from_the_leaving_atom": 126}, {"atoms": "In2–O3", "group": "OH", "length_ang": 2.071, "bond_order": 0.56, "charge": -1.01, "hydrogen_bonds_accepted": 0, "angle_from_the_leaving_atom": 129}, {"atoms": "In2–O4", "group": "OH₂", "length_ang": 2.327, "bond_order": 0.24, "charge": -0.73, "hydrogen_bonds_accepted": 0, "angle_from_the_leaving_atom": 102}], "highest_filled_eV": -9.118, "lowest_empty_eV": 0.24}, "etchant_with_its_waters": {"molecules": "H₂O₂", "highest_filled_eV": -11.166}}, "mechanism": "oxidation in several steps", "lowest_path_found": [{"point": "the reactants' complex", "molecules": "InH₆PO₃ + H₂O₂", "free_energy_at_25_C_kJ_per_mol": {"ωB97M-V": 5.3, "PBE0-D3(BJ)": 0.5, "r²SCAN-D4": -4.7, "LC-ωPBE-D3(BJ)": 9.1, "CCSD(T)": 9.0, "ωB97M-V in C-PCM": 0.8}, "energy_without_thermal_terms_by_ωB97M-V_kJ_per_mol": -53.0, "centre": "In2", "centre's_charge": 1.38, "centre's_neighbours": [{"atoms": "In2–P5", "group": "PH₂, which leaves", "length_ang": 2.492, "bond_order": 0.95, "charge": -0.23}, {"atoms": "In2–O1", "group": "OH", "length_ang": 2.097, "bond_order": 0.51, "charge": -0.95, "hydrogen_bonds_accepted": 1, "angle_from_the_leaving_atom": 130}, {"atoms": "In2–O3", "group": "OH", "length_ang": 2.09, "bond_order": 0.5, "charge": -0.95, "hydrogen_bonds_accepted": 1, "angle_from_the_leaving_atom": 132}, {"atoms": "In2–O4", "group": "OH₂", "length_ang": 2.306, "bond_order": 0.26, "charge": -0.74, "hydrogen_bonds_accepted": 0, "angle_from_the_leaving_atom": 109}]}, {"point": "saddle 1", "what": "Between the two ends of its descents, H10 moves from O4 to O6 and H14 moves from O6 to P5.", "unstable_mode_per_cm": "578i", "that_mode_mostly_changes": ["O6–H14", "P5–H14"], "free_energy_at_25_C_kJ_per_mol": {"ωB97M-V": 112.1, "PBE0-D3(BJ)": 96.3, "r²SCAN-D4": 87.4, "LC-ωPBE-D3(BJ)": 95.7, "CCSD(T)": 114.6, "ωB97M-V in C-PCM": 116.9}, "energy_without_thermal_terms_by_ωB97M-V_kJ_per_mol": 77.9, "centre": "In2", "centre's_charge": 1.49, "centre's_neighbours": [{"atoms": "In2–P5", "group": "PH₃, which leaves", "length_ang": 2.532, "bond_order": 0.7, "charge": 0.08}, {"atoms": "In2–O1", "group": "OH", "length_ang": 2.052, "bond_order": 0.6, "charge": -0.99, "hydrogen_bonds_accepted": 0, "angle_from_the_leaving_atom": 124}, {"atoms": "In2–O3", "group": "OH", "length_ang": 2.051, "bond_order": 0.61, "charge": -1.0, "hydrogen_bonds_accepted": 0, "angle_from_the_leaving_atom": 118}, {"atoms": "In2–O4", "group": "OH₂", "length_ang": 2.229, "bond_order": 0.32, "charge": -0.78, "hydrogen_bonds_accepted": 0, "angle_from_the_leaving_atom": 91}], "other_changing_bonds": [{"atoms": "O4–H10", "length_ang": 1.064, "bond_order": 0.6}, {"atoms": "P5–H14", "length_ang": 1.519, "bond_order": 0.76}, {"atoms": "O6–H10", "length_ang": 1.453, "bond_order": 0.24}, {"atoms": "O6–H14", "length_ang": 1.53, "bond_order": 0.2}]}, {"point": "intermediate 1", "what": "an intermediate with the bond whole, and no new group other than water on the metal", "molecules": "InH₆PO₃ + H₂O₂", "free_energy_at_25_C_kJ_per_mol": {"ωB97M-V": 48.4, "PBE0-D3(BJ)": 44.1, "r²SCAN-D4": 38.7, "LC-ωPBE-D3(BJ)": 34.4, "CCSD(T)": 45.5, "ωB97M-V in C-PCM": 49.2}, "energy_without_thermal_terms_by_ωB97M-V_kJ_per_mol": 2.5, "centre": "In2", "centre's_charge": 1.52, "centre's_neighbours": [{"atoms": "In2–P5", "group": "PH₃, which leaves", "length_ang": 2.607, "bond_order": 0.57, "charge": 0.23}, {"atoms": "In2–O1", "group": "OH", "length_ang": 2.055, "bond_order": 0.6, "charge": -0.99, "hydrogen_bonds_accepted": 0, "angle_from_the_leaving_atom": 113}, {"atoms": "In2–O3", "group": "OH", "length_ang": 2.077, "bond_order": 0.53, "charge": -0.94, "hydrogen_bonds_accepted": 1, "angle_from_the_leaving_atom": 109}, {"atoms": "In2–O4", "group": "OH", "length_ang": 2.083, "bond_order": 0.52, "charge": -0.95, "hydrogen_bonds_accepted": 1, "angle_from_the_leaving_atom": 107}]}, {"point": "saddle 2", "what": "Between the two ends of its descents, In2–O7 forms and H15 moves from O7 to O3.", "unstable_mode_per_cm": "892i", "that_mode_mostly_changes": ["O7–H15", "O3–H15"], "free_energy_at_25_C_kJ_per_mol": {"ωB97M-V": 82.4, "PBE0-D3(BJ)": 78.0, "r²SCAN-D4": 62.1, "LC-ωPBE-D3(BJ)": 70.1, "CCSD(T)": 85.6, "ωB97M-V in C-PCM": 79.4}, "energy_without_thermal_terms_by_ωB97M-V_kJ_per_mol": 42.8, "centre": "In2", "centre's_charge": 1.5, "centre's_neighbours": [{"atoms": "In2–P5", "group": "PH₃, which leaves", "length_ang": 2.636, "bond_order": 0.55, "charge": 0.23}, {"atoms": "In2–O1", "group": "OH", "length_ang": 2.049, "bond_order": 0.62, "charge": -0.99, "hydrogen_bonds_accepted": 0, "angle_from_the_leaving_atom": 101}, {"atoms": "In2–O3", "group": "OH₂", "length_ang": 2.219, "bond_order": 0.33, "charge": -0.84, "hydrogen_bonds_accepted": 0, "angle_from_the_leaving_atom": 96}, {"atoms": "In2–O4", "group": "OH", "length_ang": 2.075, "bond_order": 0.54, "charge": -0.96, "hydrogen_bonds_accepted": 1, "angle_from_the_leaving_atom": 105}, {"atoms": "In2–O7", "group": "O(O)", "length_ang": 2.446, "bond_order": 0.22, "charge": -0.55, "hydrogen_bonds_accepted": 1, "angle_from_the_leaving_atom": 156}], "other_changing_bonds": [{"atoms": "O3–H15", "length_ang": 1.162, "bond_order": 0.48}, {"atoms": "O7–H15", "length_ang": 1.283, "bond_order": 0.36}]}, {"point": "intermediate 2", "what": "an intermediate with the bond whole, and a new group other than water on the metal", "molecules": "InH₈PO₅", "free_energy_at_25_C_kJ_per_mol": {"ωB97M-V": 42.1, "PBE0-D3(BJ)": 46.5, "r²SCAN-D4": 31.7, "LC-ωPBE-D3(BJ)": 35.9, "CCSD(T)": 40.5, "ωB97M-V in C-PCM": 37.1}, "energy_without_thermal_terms_by_ωB97M-V_kJ_per_mol": 0.8, "centre": "In2", "centre's_charge": 1.48, "centre's_neighbours": [{"atoms": "In2–P5", "group": "PH₃, which leaves", "length_ang": 2.733, "bond_order": 0.46, "charge": 0.2}, {"atoms": "In2–O1", "group": "OH", "length_ang": 2.07, "bond_order": 0.57, "charge": -1.01, "hydrogen_bonds_accepted": 0, "angle_from_the_leaving_atom": 99}, {"atoms": "In2–O3", "group": "OH", "length_ang": 2.068, "bond_order": 0.57, "charge": -1.01, "hydrogen_bonds_accepted": 0, "angle_from_the_leaving_atom": 101}, {"atoms": "In2–O4", "group": "OH₂", "length_ang": 2.324, "bond_order": 0.24, "charge": -0.74, "hydrogen_bonds_accepted": 0, "angle_from_the_leaving_atom": 164}, {"atoms": "In2–O6", "group": "O(O)", "length_ang": 2.142, "bond_order": 0.46, "charge": -0.62, "hydrogen_bonds_accepted": 0, "angle_from_the_leaving_atom": 81}]}, {"point": "saddle 3", "what": "Between the two ends of its descents, P5–O6 forms, In2–P5 breaks, O6–O7 breaks and H14 moves from O4 to O7.", "unstable_mode_per_cm": "575i", "that_mode_mostly_changes": ["O6–O7", "P5–O6"], "free_energy_at_25_C_kJ_per_mol": {"ωB97M-V": 129.6, "PBE0-D3(BJ)": 113.1, "r²SCAN-D4": 70.6, "LC-ωPBE-D3(BJ)": 144.1, "CCSD(T)": 107.6, "ωB97M-V in C-PCM": 121.7}, "energy_without_thermal_terms_by_ωB97M-V_kJ_per_mol": 89.2, "centre": "In2", "centre's_charge": 1.57, "centre's_neighbours": [{"atoms": "In2–P5", "group": "PH₃(O), which leaves", "length_ang": 2.996, "bond_order": 0.22, "charge": 0.38}, {"atoms": "In2–O1", "group": "OH", "length_ang": 2.05, "bond_order": 0.61, "charge": -0.99, "hydrogen_bonds_accepted": 0, "angle_from_the_leaving_atom": 104}, {"atoms": "In2–O3", "group": "OH", "length_ang": 2.047, "bond_order": 0.61, "charge": -0.99, "hydrogen_bonds_accepted": 0, "angle_from_the_leaving_atom": 105}, {"atoms": "In2–O4", "group": "OH₂", "length_ang": 2.238, "bond_order": 0.29, "charge": -0.75, "hydrogen_bonds_accepted": 0, "angle_from_the_leaving_atom": 129}, {"atoms": "In2–O6", "group": "O(O)(P)", "length_ang": 2.126, "bond_order": 0.43, "charge": -0.61, "hydrogen_bonds_accepted": 0, "angle_from_the_leaving_atom": 45}], "other_changing_bonds": [{"atoms": "P5–O6", "length_ang": 2.108, "bond_order": 0.39}, {"atoms": "O6–O7", "length_ang": 1.742, "bond_order": 0.68}, {"atoms": "O7–H14", "length_ang": 1.606, "bond_order": 0.15}], "other_imaginary_modes_counted_as_real_per_cm": ["18i"]}, {"point": "the products' complex", "molecules": "InH₈PO₅", "free_energy_at_25_C_kJ_per_mol": {"ωB97M-V": -313.6, "PBE0-D3(BJ)": -297.2, "r²SCAN-D4": -319.4, "LC-ωPBE-D3(BJ)": -324.7, "CCSD(T)": -330.5, "ωB97M-V in C-PCM": -320.0}, "energy_without_thermal_terms_by_ωB97M-V_kJ_per_mol": -357.6, "centre": "In2", "centre's_charge": 1.57, "centre's_neighbours": [{"atoms": "In2–P5", "group": "PH₃(O), which leaves", "length_ang": 3.386, "bond_order": 0, "charge": 1.26}, {"atoms": "In2–O1", "group": "OH", "length_ang": 2.067, "bond_order": 0.56, "charge": -1.01, "hydrogen_bonds_accepted": 0}, {"atoms": "In2–O3", "group": "OH", "length_ang": 2.071, "bond_order": 0.55, "charge": -1.02, "hydrogen_bonds_accepted": 0}, {"atoms": "In2–O4", "group": "OH", "length_ang": 2.067, "bond_order": 0.56, "charge": -1.02, "hydrogen_bonds_accepted": 0}, {"atoms": "In2–O6", "group": "OH₂", "length_ang": 2.364, "bond_order": 0.23, "charge": -0.72, "hydrogen_bonds_accepted": 0}, {"atoms": "In2–O7", "group": "O(P)", "length_ang": 2.26, "bond_order": 0.3, "charge": -0.99, "hydrogen_bonds_accepted": 0}], "imaginary_modes_counted_as_real_per_cm": ["33i"]}], "barrier": {"at_25_C_kJ_per_mol": {"ωB97M-V": 129.6, "PBE0-D3(BJ)": 113.1, "r²SCAN-D4": 92.1, "LC-ωPBE-D3(BJ)": 144.1, "CCSD(T)": 114.6, "ωB97M-V in C-PCM": 121.7}, "range_over_the_methods_kJ_per_mol": 52.0, "that_range_as_percent_of_ωB97M-V's_barrier": 40, "by_ωB97M-V_it_runs": "from the separate reactants to saddle 3", "its_parts_by_ωB97M-V_kJ_per_mol": {"energy_in_a_vacuum": 43.3, "the_continuum": 45.9, "zero_point_energy": -2.3, "thermal_enthalpy": -2.1, "minus_T_times_entropy": 44.7}, "the_same_rise_by_the_structures'_B3LYP-D4_kJ_per_mol": 99.5}, "rates": [{"celsius": 25, "barrier_by_ωB97M-V_kJ_per_mol": 129.6, "log10_of_the_rate_per_second_with_1_mol_per_L_of_etchant": {"ωB97M-V": -9.9, "PBE0-D3(BJ)": -7.0, "r²SCAN-D4": -3.3, "LC-ωPBE-D3(BJ)": -12.4, "CCSD(T)": -7.3, "ωB97M-V in C-PCM": -8.5}}, {"celsius": 80, "barrier_by_ωB97M-V_kJ_per_mol": 138.0, "log10_of_the_rate_per_second_with_1_mol_per_L_of_etchant": {"ωB97M-V": -7.5, "PBE0-D3(BJ)": -5.1, "r²SCAN-D4": -1.3, "LC-ωPBE-D3(BJ)": -9.7, "CCSD(T)": -5.3, "ωB97M-V in C-PCM": -6.4}}], "another_path": {"mechanism": "oxidation in several steps", "points": ["the reactants' complex", {"point": "saddle 4", "what": "Between the two ends of its descents, P5–O7 forms, O6–O7 breaks and H15 moves from O7 to O6.", "unstable_mode_per_cm": "516i", "that_mode_mostly_changes": ["O6–O7", "P5–O7"], "free_energy_at_25_C_kJ_per_mol": {"ωB97M-V": 132.8, "PBE0-D3(BJ)": 103.9, "r²SCAN-D4": 68.9, "LC-ωPBE-D3(BJ)": 151.8, "CCSD(T)": 105.9, "ωB97M-V in C-PCM": 134.1}, "energy_without_thermal_terms_by_ωB97M-V_kJ_per_mol": 97.7, "centre": "In2", "centre's_charge": 1.4, "centre's_neighbours": [{"atoms": "In2–P5", "group": "PH₂(O), which leaves", "length_ang": 2.53, "bond_order": 0.8, "charge": -0.04}, {"atoms": "In2–O1", "group": "OH", "length_ang": 2.062, "bond_order": 0.58, "charge": -1.01, "hydrogen_bonds_accepted": 0, "angle_from_the_leaving_atom": 124}, {"atoms": "In2–O3", "group": "OH", "length_ang": 2.062, "bond_order": 0.58, "charge": -1.01, "hydrogen_bonds_accepted": 0, "angle_from_the_leaving_atom": 124}, {"atoms": "In2–O4", "group": "OH₂", "length_ang": 2.31, "bond_order": 0.24, "charge": -0.72, "hydrogen_bonds_accepted": 0, "angle_from_the_leaving_atom": 108}], "other_changing_bonds": [{"atoms": "P5–O7", "length_ang": 2.237, "bond_order": 0.33}, {"atoms": "O6–O7", "length_ang": 1.757, "bond_order": 0.69}]}, {"point": "intermediate 3", "what": "an intermediate with the bond whole, and no new group other than water on the metal, after the oxidant has split", "molecules": "InH₆PO₄ + H₂O", "free_energy_at_25_C_kJ_per_mol": {"ωB97M-V": -306.1, "PBE0-D3(BJ)": -313.3, "r²SCAN-D4": -318.7, "LC-ωPBE-D3(BJ)": -320.9, "CCSD(T)": -316.2, "ωB97M-V in C-PCM": -304.4}, "energy_without_thermal_terms_by_ωB97M-V_kJ_per_mol": -361.5, "centre": "In2", "centre's_charge": 1.41, "centre's_neighbours": [{"atoms": "In2–P5", "group": "PH₂(O), which leaves", "length_ang": 2.548, "bond_order": 0.71, "charge": 0.88}, {"atoms": "In2–O1", "group": "OH", "length_ang": 2.06, "bond_order": 0.58, "charge": -1.0, "hydrogen_bonds_accepted": 0, "angle_from_the_leaving_atom": 124}, {"atoms": "In2–O3", "group": "OH", "length_ang": 2.06, "bond_order": 0.59, "charge": -1.0, "hydrogen_bonds_accepted": 0, "angle_from_the_leaving_atom": 124}, {"atoms": "In2–O4", "group": "OH₂", "length_ang": 2.247, "bond_order": 0.29, "charge": -0.75, "hydrogen_bonds_accepted": 0, "angle_from_the_leaving_atom": 102}]}, {"point": "saddle 5", "what": "Between the two ends of its descents, In2–O7 forms.", "unstable_mode_per_cm": "91i", "that_mode_mostly_changes": ["In2–O7"], "free_energy_at_25_C_kJ_per_mol": {"ωB97M-V": -292.1, "PBE0-D3(BJ)": -293.0, "r²SCAN-D4": -302.2, "LC-ωPBE-D3(BJ)": -303.7, "CCSD(T)": -301.1, "ωB97M-V in C-PCM": -291.9}, "energy_without_thermal_terms_by_ωB97M-V_kJ_per_mol": -346.4, "centre": "In2", "centre's_charge": 1.38, "centre's_neighbours": [{"atoms": "In2–P5", "group": "PH₂(O), which leaves", "length_ang": 2.536, "bond_order": 0.72, "charge": 0.89}, {"atoms": "In2–O1", "group": "OH", "length_ang": 2.07, "bond_order": 0.56, "charge": -1.0, "hydrogen_bonds_accepted": 1, "angle_from_the_leaving_atom": 114}, {"atoms": "In2–O3", "group": "OH", "length_ang": 2.053, "bond_order": 0.6, "charge": -0.99, "hydrogen_bonds_accepted": 0, "angle_from_the_leaving_atom": 129}, {"atoms": "In2–O4", "group": "OH₂", "length_ang": 2.303, "bond_order": 0.25, "charge": -0.72, "hydrogen_bonds_accepted": 0, "angle_from_the_leaving_atom": 104}, {"atoms": "In2–O7", "group": "OH₂", "length_ang": 2.933, "bond_order": 0.08, "charge": -0.81, "hydrogen_bonds_accepted": 0, "angle_from_the_leaving_atom": 76}]}, {"point": "intermediate 4", "what": "an intermediate with the bond whole, after the oxidant has split", "molecules": "InH₆PO₄ + H₂O", "free_energy_at_25_C_kJ_per_mol": {"ωB97M-V": -307.5, "PBE0-D3(BJ)": -314.5, "r²SCAN-D4": -319.7, "LC-ωPBE-D3(BJ)": -322.3, "CCSD(T)": -316.8, "ωB97M-V in C-PCM": -305.6}, "energy_without_thermal_terms_by_ωB97M-V_kJ_per_mol": -361.2, "centre": "In2", "centre's_charge": 1.41, "centre's_neighbours": [{"atoms": "In2–P5", "group": "PH₂(O), which leaves", "length_ang": 2.55, "bond_order": 0.72, "charge": 0.89}, {"atoms": "In2–O1", "group": "OH", "length_ang": 2.063, "bond_order": 0.58, "charge": -1.0, "hydrogen_bonds_accepted": 0, "angle_from_the_leaving_atom": 123}, {"atoms": "In2–O3", "group": "OH", "length_ang": 2.063, "bond_order": 0.59, "charge": -1.01, "hydrogen_bonds_accepted": 0, "angle_from_the_leaving_atom": 119}, {"atoms": "In2–O7", "group": "OH₂", "length_ang": 2.24, "bond_order": 0.29, "charge": -0.75, "hydrogen_bonds_accepted": 0, "angle_from_the_leaving_atom": 104}], "imaginary_modes_counted_as_real_per_cm": ["15i"]}, {"point": "saddle 6", "what": "Between the two ends of its descents, H14 moves from O1 to O6.", "unstable_mode_per_cm": "734i", "that_mode_mostly_changes": ["O1–H14", "O6–H14"], "free_energy_at_25_C_kJ_per_mol": {"ωB97M-V": -283.5, "PBE0-D3(BJ)": -281.7, "r²SCAN-D4": -295.5, "LC-ωPBE-D3(BJ)": -295.6, "CCSD(T)": -289.0, "ωB97M-V in C-PCM": -290.7}, "energy_without_thermal_terms_by_ωB97M-V_kJ_per_mol": -329.2, "note": "By ωB97M-V, with the thermal terms, it lies under a neighbouring minimum, and so is no barrier from that side.", "centre": "In2", "centre's_charge": 1.46, "centre's_neighbours": [{"atoms": "In2–P5", "group": "PH₂(O), which leaves", "length_ang": 2.667, "bond_order": 0.55, "charge": 0.75}, {"atoms": "In2–O1", "group": "OH", "length_ang": 2.182, "bond_order": 0.37, "charge": -0.89, "hydrogen_bonds_accepted": 1, "angle_from_the_leaving_atom": 76}, {"atoms": "In2–O3", "group": "OH", "length_ang": 2.068, "bond_order": 0.57, "charge": -1.01, "hydrogen_bonds_accepted": 0, "angle_from_the_leaving_atom": 105}, {"atoms": "In2–O4", "group": "OH", "length_ang": 2.068, "bond_order": 0.58, "charge": -1.01, "hydrogen_bonds_accepted": 0, "angle_from_the_leaving_atom": 100}, {"atoms": "In2–O7", "group": "OH₂", "length_ang": 2.365, "bond_order": 0.23, "charge": -0.72, "hydrogen_bonds_accepted": 0, "angle_from_the_leaving_atom": 159}], "other_changing_bonds": [{"atoms": "O1–H14", "length_ang": 1.293, "bond_order": 0.35}, {"atoms": "O6–H14", "length_ang": 1.152, "bond_order": 0.49}]}, {"point": "intermediate 5", "what": "an intermediate with the bond whole, after the oxidant has split", "molecules": "InH₈PO₅", "free_energy_at_25_C_kJ_per_mol": {"ωB97M-V": -282.9, "PBE0-D3(BJ)": -276.6, "r²SCAN-D4": -288.5, "LC-ωPBE-D3(BJ)": -292.1, "CCSD(T)": -290.0, "ωB97M-V in C-PCM": -292.4}, "energy_without_thermal_terms_by_ωB97M-V_kJ_per_mol": -334.9, "centre": "In2", "centre's_charge": 1.47, "centre's_neighbours": [{"atoms": "In2–P5", "group": "PH₂(O), which leaves", "length_ang": 2.728, "bond_order": 0.48, "charge": 0.72}, {"atoms": "In2–O1", "group": "OH", "length_ang": 2.067, "bond_order": 0.57, "charge": -1.01, "hydrogen_bonds_accepted": 0, "angle_from_the_leaving_atom": 102}, {"atoms": "In2–O3", "group": "OH", "length_ang": 2.131, "bond_order": 0.45, "charge": -0.95, "hydrogen_bonds_accepted": 1, "angle_from_the_leaving_atom": 78}, {"atoms": "In2–O4", "group": "OH", "length_ang": 2.066, "bond_order": 0.57, "charge": -1.01, "hydrogen_bonds_accepted": 0, "angle_from_the_leaving_atom": 102}, {"atoms": "In2–O7", "group": "OH₂", "length_ang": 2.351, "bond_order": 0.23, "charge": -0.72, "hydrogen_bonds_accepted": 0, "angle_from_the_leaving_atom": 167}]}, {"point": "saddle 7", "what": "Between the two ends of its descents, In2–P5 breaks.", "unstable_mode_per_cm": "20i", "that_mode_mostly_changes": ["In2–P5"], "free_energy_at_25_C_kJ_per_mol": {"ωB97M-V": -271.4, "PBE0-D3(BJ)": -258.9, "r²SCAN-D4": -267.4, "LC-ωPBE-D3(BJ)": -273.8, "CCSD(T)": -277.6, "ωB97M-V in C-PCM": -272.6}, "energy_without_thermal_terms_by_ωB97M-V_kJ_per_mol": -319.8, "centre": "In2", "centre's_charge": 1.61, "centre's_neighbours": [{"atoms": "In2–P5", "group": "PH₂(O), which leaves", "length_ang": 3.759, "bond_order": 0.11, "charge": 0.56}, {"atoms": "In2–O1", "group": "OH", "length_ang": 2.042, "bond_order": 0.61, "charge": -0.99, "hydrogen_bonds_accepted": 0, "angle_from_the_leaving_atom": 78}, {"atoms": "In2–O3", "group": "OH", "length_ang": 2.043, "bond_order": 0.62, "charge": -0.99, "hydrogen_bonds_accepted": 0, "angle_from_the_leaving_atom": 101}, {"atoms": "In2–O4", "group": "OH", "length_ang": 2.067, "bond_order": 0.53, "charge": -0.93, "hydrogen_bonds_accepted": 1, "angle_from_the_leaving_atom": 66}, {"atoms": "In2–O7", "group": "OH₂", "length_ang": 2.252, "bond_order": 0.28, "charge": -0.71, "hydrogen_bonds_accepted": 0, "angle_from_the_leaving_atom": 159}]}, "the products' complex"], "barrier_at_25_C_kJ_per_mol": {"ωB97M-V": 132.8, "PBE0-D3(BJ)": 103.9, "r²SCAN-D4": 73.6, "LC-ωPBE-D3(BJ)": 151.8, "CCSD(T)": 105.9, "ωB97M-V in C-PCM": 134.1}}, "other_minima": [{"point": "intermediate 6", "what": "an intermediate with the bond whole, and a new group other than water on the metal", "molecules": "InH₈PO₅", "free_energy_at_25_C_kJ_per_mol": {"ωB97M-V": 6.6, "PBE0-D3(BJ)": 9.5, "r²SCAN-D4": -0.4, "LC-ωPBE-D3(BJ)": 12.0, "CCSD(T)": 10.4, "ωB97M-V in C-PCM": 0.4}, "energy_without_thermal_terms_by_ωB97M-V_kJ_per_mol": -41.2, "centre": "In2", "centre's_charge": 1.34, "centre's_neighbours": [{"atoms": "In2–P5", "group": "PH₂, which leaves", "length_ang": 2.511, "bond_order": 0.89, "charge": -0.28}, {"atoms": "In2–O1", "group": "OH₂", "length_ang": 2.401, "bond_order": 0.21, "charge": -0.73, "hydrogen_bonds_accepted": 0, "angle_from_the_leaving_atom": 94}, {"atoms": "In2–O3", "group": "OH₂", "length_ang": 2.393, "bond_order": 0.22, "charge": -0.75, "hydrogen_bonds_accepted": 0, "angle_from_the_leaving_atom": 102}, {"atoms": "In2–O4", "group": "OH", "length_ang": 2.079, "bond_order": 0.55, "charge": -1.02, "hydrogen_bonds_accepted": 0, "angle_from_the_leaving_atom": 129}, {"atoms": "In2–O7", "group": "O(O)", "length_ang": 2.157, "bond_order": 0.44, "charge": -0.63, "hydrogen_bonds_accepted": 0, "angle_from_the_leaving_atom": 125}]}], "net_reaction": {"about": "That bond's reaction with the neutral reagent, between separate molecules in the continuum with no explicit water, each at 1 mol/L but for water, which is pure. The path's own products may differ from these, as by taking up water. Against eight measured equilibria, ωB97M-V's net reactions are 28 kJ/mol (109%) too favourable for the four in which HF replaces a borate's OH, and 6 (47%) off on average for the rest.", "smiles": "OO + [OH][In]([OH])(<-[OH2])[PH2] >> O + [OH][In]([OH])(<-[OH2])[O]P", "free_energy_at_25_C_kJ_per_mol": {"ωB97M-V": -296.6, "PBE0-D3(BJ)": -282.3, "r²SCAN-D4": -287.9, "LC-ωPBE-D3(BJ)": -300.1, "CCSD(T)": -305.8, "ωB97M-V in C-PCM": -290.0}, "energy_without_thermal_terms_by_ωB97M-V_kJ_per_mol": -312.1}, "other_saddles_or_held_points": {"about": "These are the structures' own B3LYP-D4 energies, with no thermal terms, above the reactants' complex. None is on the paths above.", "list": [{"between": ["intermediate 4", "an intermediate with the bond whole, after the oxidant has split"], "is_a_saddle": true, "energy_kJ_per_mol": -279.0, "changing_bonds_ang": ["O–H 1.16", "O–H 1.16", "O–H 1.28", "O–H 1.28"]}, {"between": ["the reactants' complex", "intermediate 6"], "is_a_saddle": true, "energy_kJ_per_mol": 46.9, "changing_bonds_ang": ["O–H 1.16", "In–O 2.50", "O–H 1.29"]}, {"between": ["the products' complex", "intermediate 6"], "is_a_saddle": true, "energy_kJ_per_mol": 132.1, "changing_bonds_ang": ["In–P 2.70", "O–H 1.03", "P–O 2.40", "O–O 1.85", "O–H 1.56"]}]}, "starts_in_the_search": 11278, "doubts": ["Some of these results are doubtful; see the notes after them."], "series": ["In(OH)₂(H₂O) bound to an element of group V, in which what changes is the group that leaves", "M(OH)₂(H₂O)–PH₂, in which what changes is the element M", "In(OH)₂(H₂O)–PH₂ with each etchant"], "structures_ang": {"the separate cluster": ["O -0.096 2.036 -0.997", "In -0.152 0.070 -0.342", "O -2.199 -0.235 -0.430", "O -0.206 0.541 1.936", "P 1.709 -1.598 -0.503", "H 0.818 2.290 -1.194", "H -2.398 -1.174 -0.298", "H -0.864 1.218 2.169", "H 0.638 0.872 2.288", "H 0.824 -2.685 -0.745", "H 1.926 -1.335 -1.884"], "the reactants' complex": ["O 0.415 -1.590 0.789", "In -0.819 0.057 0.389", "O 0.677 1.391 0.983", "O -0.047 0.258 -1.776", "P -3.305 0.236 0.391", "O 2.316 -0.744 -0.810", "O 2.871 0.299 0.027", "H -0.029 -2.429 0.597", "H 0.466 2.299 0.719", "H 0.888 -0.062 -1.701", "H -0.482 -0.330 -2.416", "H -3.419 -0.463 1.625", "H -3.277 1.519 1.005", "H 1.696 -1.239 -0.179", "H 2.051 0.798 0.356"], "saddle 1": ["O -0.386 2.594 1.304", "In -0.623 0.558 1.216", "O -1.081 -0.217 3.059", "O 1.422 -0.244 0.834", "P -1.514 -0.659 -0.819", "O 1.314 -1.392 -1.397", "O 1.621 -0.303 -2.318", "H -0.321 2.952 0.405", "H -0.902 0.451 3.739", "H 1.459 -0.729 -0.112", "H 2.107 0.444 0.835", "H -2.147 0.188 -1.742", "H -2.481 -1.631 -0.518", "H -0.207 -1.243 -1.326", "H 1.739 -0.770 -3.162"], "intermediate 1": ["O 2.366 1.215 -0.796", "In 0.573 0.334 -0.312", "O 0.912 -1.676 0.084", "O -0.317 1.117 1.400", "P -1.191 0.521 -2.223", "O -0.833 -1.090 2.743", "O 0.454 -1.752 2.679", "H 2.223 2.156 -0.984", "H 0.322 -2.234 -0.446", "H -0.644 -0.195 2.316", "H 0.288 1.742 1.829", "H -0.668 0.403 -3.521", "H -1.901 1.732 -2.264", "H -2.204 -0.453 -2.189", "H 0.619 -1.821 1.686"], "saddle 2": ["O -1.440 -1.807 0.897", "In -0.246 -0.245 0.320", "O 0.982 -0.491 -1.512", "O 0.830 0.957 1.625", "P -2.017 1.372 -0.773", "O 2.847 -0.711 1.045", "O 1.819 -1.550 0.439", "H -0.880 -2.498 1.285", "H 0.590 -1.094 -2.165", "H -3.125 1.712 0.022", "H 0.860 1.868 1.294", "H -2.613 0.906 -1.958", "H -1.510 2.627 -1.153", "H 2.297 0.052 1.375", "H 1.605 -1.099 -0.742"], "intermediate 2": ["O 1.473 1.374 1.259", "In 0.108 0.015 0.501", "O -1.278 -0.858 1.763", "O 1.608 -1.652 1.112", "P -1.467 1.757 -0.896", "O 0.342 -0.829 -1.454", "O 1.107 -2.070 -1.470", "H 1.128 2.274 1.155", "H -2.127 -0.397 1.681", "H 1.711 -2.078 0.226", "H 2.482 -1.296 1.341", "H -2.636 1.243 -1.490", "H -1.990 2.851 -0.180", "H -0.876 2.416 -1.991", "H 0.415 -2.750 -1.556"], "saddle 3": ["O 0.294 -1.646 -2.098", "In -0.464 -0.829 -0.377", "O -1.466 -2.081 0.895", "O -2.220 0.400 -1.021", "P 1.972 0.042 1.134", "O 0.281 1.026 0.347", "O -0.804 2.324 -0.069", "H 0.945 -1.036 -2.477", "H -0.877 -2.801 1.169", "H -1.093 2.541 0.833", "H -2.347 0.435 -1.983", "H 2.767 -1.105 1.410", "H 1.905 0.577 2.431", "H -1.847 1.302 -0.737", "H 2.956 0.852 0.541"], "the products' complex": ["O 0.911 1.716 1.276", "In -0.262 0.178 0.547", "O 0.585 -1.565 -0.188", "O -2.319 0.375 0.589", "P 0.747 0.330 -2.681", "O -0.356 -0.789 2.703", "O -0.039 0.979 -1.554", "H 0.994 1.632 2.237", "H 0.919 -2.110 0.540", "H -2.622 0.704 -0.271", "H 2.090 0.070 -2.370", "H 0.220 -0.897 -3.114", "H 0.778 1.145 -3.822", "H -0.722 -0.190 3.375", "H -0.923 -1.578 2.733"], "saddle 4": ["O -0.249 -0.700 3.179", "In 0.679 0.005 1.478", "O 2.027 1.375 2.226", "O 2.212 -1.721 1.387", "P -0.430 0.179 -0.790", "O -2.841 1.677 -3.590", "O -1.811 1.097 -2.290", "H -1.067 -1.162 2.941", "H 2.344 1.949 1.512", "H 1.808 -2.579 1.164", "H 2.902 -1.581 0.715", "H -0.789 -1.180 -0.949", "H 0.731 0.149 -1.596", "H -3.276 0.825 -3.761", "H -2.241 1.667 -1.626"], "intermediate 3": ["O -1.993 1.198 1.630", "In -0.523 1.180 0.188", "O 0.089 3.146 0.165", "O 1.174 0.267 1.343", "P -0.596 -0.303 -1.884", "O 1.428 -2.192 0.475", "O 0.011 -1.695 -1.734", "H -2.490 0.367 1.605", "H 0.683 3.297 -0.586", "H 1.295 -0.707 1.098", "H 1.033 0.298 2.304", "H -0.006 0.423 -2.944", "H -1.942 -0.356 -2.313", "H 0.947 -2.843 1.009", "H 0.889 -2.081 -0.356"], "saddle 5": ["O 1.025 -0.657 -1.807", "In -0.345 0.141 -0.477", "O -2.249 -0.017 -1.229", "O -0.042 2.317 -1.166", "P 0.425 0.131 1.940", "O 0.957 -1.231 2.372", "O 0.188 -2.682 0.112", "H 0.631 -0.717 -2.691", "H -2.894 0.059 -0.509", "H 0.848 2.667 -0.986", "H -0.656 2.950 -0.756", "H -0.625 0.594 2.765", "H 1.374 1.166 2.104", "H 0.601 -2.349 0.940", "H 0.763 -2.369 -0.612"], "intermediate 4": ["O 1.368 -2.388 -1.009", "In -0.105 -0.958 -0.806", "O -1.898 -1.806 -1.372", "O -0.111 1.432 2.314", "P 0.301 1.509 -1.308", "O 0.256 2.462 -0.117", "O -0.392 -1.006 1.415", "H 2.237 -1.958 -1.047", "H -1.772 -2.759 -1.500", "H 0.065 1.877 1.439", "H -1.271 -1.336 1.665", "H -0.610 1.888 -2.321", "H 1.527 1.593 -2.007", "H 0.705 1.537 2.827", "H -0.301 -0.085 1.828"], "saddle 6": ["O -0.331 -0.599 -1.594", "In -0.191 0.319 0.381", "O 0.430 2.292 0.381", "O -1.109 -0.615 1.981", "P 2.044 -1.126 0.200", "O 1.780 -1.734 -1.249", "O -2.315 1.177 -0.205", "H -1.089 -1.202 -1.642", "H 1.383 2.323 0.556", "H -2.665 1.797 0.457", "H -2.024 -0.304 2.061", "H 2.302 -2.202 1.078", "H 3.318 -0.517 0.183", "H 0.762 -1.289 -1.552", "H -2.296 1.679 -1.037"], "intermediate 5": ["O 2.188 0.594 -0.687", "In 0.455 -0.416 -0.184", "O -0.589 0.121 1.594", "O -0.090 -2.228 -1.012", "P -1.471 1.265 -1.137", "O -2.155 1.643 0.281", "O 1.928 -1.727 1.096", "H 1.956 1.362 -1.231", "H 0.011 0.570 2.210", "H -0.867 -2.097 -1.576", "H -1.617 1.115 0.988", "H -2.539 0.850 -1.961", "H -1.175 2.503 -1.747", "H 1.472 -2.356 1.680", "H 2.492 -1.198 1.685"], "saddle 7": ["O 0.333 1.393 1.659", "In -0.814 0.057 0.625", "O -2.542 0.484 -0.378", "O 0.209 -1.538 -0.200", "P 1.762 1.019 -1.939", "O 2.113 -0.582 -1.714", "O -1.689 -0.842 2.495", "H 0.970 1.798 1.050", "H -1.042 -1.273 3.080", "H 1.394 -1.004 -1.141", "H -0.398 -2.067 -0.744", "H 1.917 1.118 -3.350", "H 3.038 1.591 -1.674", "H -2.380 -1.507 2.331", "H -2.871 1.353 -0.100"], "intermediate 6": ["O -1.779 1.852 0.195", "In -0.284 -0.021 0.344", "O 1.640 -1.409 0.038", "O 0.706 0.985 1.871", "P -2.133 -1.713 0.505", "O 1.798 0.565 -1.760", "O 0.408 0.904 -1.477", "H -2.396 1.902 0.943", "H 1.387 -2.271 -0.332", "H 1.444 0.442 2.186", "H 2.004 -0.889 -0.719", "H -2.500 -1.552 -0.860", "H -1.268 -2.812 0.245", "H 2.290 1.310 -1.371", "H -1.317 2.707 0.190"]}, "notes_on_the_results": {"doubts": ["For saddle 7: the surface is so flat that the vibrations don't confirm it as a saddle.", "The structures' own method gives a barrier 30 kJ/mol lower, so ωB97M-V's own saddle may lie elsewhere."]}, "run_times": ["search by a learned potential (OrbMol-v2) plus a model of solvation, 5 runs (11 to 15 atoms): 74 to 1,631 s each on 16 vCPUs (AMD EPYC, Intel Xeon).", "convergence of saddles, with the descents to their ends, by B3LYP-D4 in C-PCM water, in PySCF, 11 runs (15 atoms): 284 to 834 s each on 4 vCPUs (AMD EPYC, Intel Xeon).", "relaxation of the lowest candidates by B3LYP-D4 in C-PCM water, in PySCF, 15 runs (3 to 15 atoms): 17 to 753 s each on 4 vCPUs (AMD EPYC, Intel Xeon).", "search by a learned potential (OrbMol-v2) plus a model of solvation (15 atoms): 356 s on 32 vCPUs (AMD EPYC).", "vibrations by B3LYP-D4 in C-PCM water, in PySCF, 17 runs (15 atoms): 148 to 249 s each on 16 vCPUs (AMD EPYC, Intel Xeon).", "def2-TZVPD single points in PySCF, in four functionals in SMD water, and in ωB97M-V also in C-PCM and a vacuum, 23 runs (3 to 15 atoms): 18 to 382 s each on 4 vCPUs (AMD EPYC, Intel Xeon).", "vibrations by B3LYP-D4 in C-PCM water, in PySCF, 4 runs (3 to 12 atoms): 7 to 269 s each on 4 vCPUs (AMD EPYC).", "search by a learned potential (OrbMol-v2) plus a model of solvation, 2 runs (3 to 4 atoms): 10 to 60 s each on 4 vCPUs (AMD EPYC)."]}